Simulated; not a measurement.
{"formula": "CsAuP2S7", "space_group": "C2/c", "property": "spin–orbit splittings at the band edges", "method": {"name": "r²SCAN with spin–orbit coupling", "program": "dft", "known_error": "In our tests on 11 semiconductors with no atom heavier than tellurium, r²SCAN's split-off energies were typically 5% under the measured ones (in Carrier and Wei, arXiv:cond-mat/0403409), while its gaps are usually too narrow, and its spin splittings have had only one test against measurement (Sakano et al., arXiv:1205.3005)."}, "notes": ["The bands, and so the gap, were made self-consistent with spin–orbit coupling, with no atom moved.", "The crystal has an inversion, which with time reversal keeps every level twofold, so no band's spins are split.", "Coordinates of k are in the reciprocal axes of the conventional cell.", "The remaining notes are on the crystal's structure and ground state.", "The gap in r²SCAN+rVV10 is typically 20 to 30% too narrow, by our tests."], "values": {"r²SCAN_gap_without_the_coupling_eV": 1.7, "r²SCAN_gap_with_the_coupling_eV": 1.72, "valence_top_at": "near k = (0.29, 0.04, −0.17)", "conduction_bottom_at": "zone-boundary point k = (0, 1, 0)", "valence_spin_splitting_meV": 0, "valence_spin_splitting_coefficient_α_eV_Å": 0, "conduction_spin_splitting_meV": 0, "conduction_spin_splitting_coefficient_α_eV_Å": 0}, "structure": {"cell": {"a": 8.433, "b": 9.241, "c": 14.744, "beta": 89.98}, "sites": [["Cs", "4e", 0, 0.2698, 0.25], ["Au", "4c", 0.25, 0.25, 0], ["P", "8f", 0.0137, 0.1631, 0.6358], ["S", "4e", 0, 0.6932, 0.25], ["S", "8f", 0.0174, 0.3111, 0.5306], ["S", "8f", 0.1901, 0.029, 0.6492], ["S", "8f", 0.2031, 0.0682, 0.8905]], "relaxed_in": "r²SCAN+rVV10", "starting_structure": "a guess, made by putting other elements into another crystal's structure, and relaxing or resizing it with learned potentials"}, "ground_state": {"method": "r²SCAN+rVV10", "program": "dft", "energy_above_hull_meV_per_atom": 0, "magnetic_order": "none"}, "notes_on_the_results": {"notes": ["Without the coupling, neither edge is a threefold level that lies clear of the other bands, so no split-off energy is given."]}, "run_times": {"this_property": ["r²SCAN single point (22 atoms, 16 k-points): 18 s on 4 vCPUs (Intel Xeon).", "r²SCAN single point (22 atoms, 72 k-points): 19 s on 16 vCPUs (Intel Xeon).", "r²SCAN single point with band energies, 2 runs (22 atoms, 16 k-points): 17 s (bands at 51 k-points) and 22 s (bands at 50 k-points) on 16 vCPUs (Intel Xeon).", "r²SCAN+SOC single point with band energies (22 atoms, 16 k-points, with a search for the band edges over many further k-points): 28 s on 16 vCPUs (Intel Xeon).", "Together these used 24 vCPU-minutes."]}}